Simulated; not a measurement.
{"formula": "Ba2Nb5O9", "space_group": "P4/mmm", "property": "surface energy and work function", "of": {"face": "(1 0 1)", "termination": "half a plane of NbO, with BaNbO at 0.66 Å beneath it as cut"}, "method": {"name": "r²SCAN on a slab", "program": "dft", "known_error": "In our r²SCAN tests, work functions were 0.2 eV too low on average and up to 0.7 (37 faces of 16 crystals), and five elements' mean surface energies within 21% of measurement; compounds' are untested."}, "notes": ["The surface stress is rough: in our test on one face of a metal, it went from 0.8 to 1.9 N/m with the mesh and the thickness.", "The cut leaves half of one plane on each side, and a face that ends in a whole plane can have very different values.", "The slab is bare and stoichiometric. A learned potential (PET-OMat) chose its cut and starting positions, from which r²SCAN relaxed it. A reconstruction may have been missed, and no other thickness was tried."], "structure": {"cell": {"a": 4.179, "c": 12.246}, "sites": [["Ba", "2g", 0, 0, 0.1682], ["Nb", "1c", 0.5, 0.5, 0], ["Nb", "2e", 0, 0.5, 0.5], ["Nb", "2h", 0.5, 0.5, 0.337], ["O", "1b", 0, 0, 0.5], ["O", "2f", 0, 0.5, 0], ["O", "2h", 0.5, 0.5, 0.1607], ["O", "4i", 0, 0.5, 0.3273]], "relaxed_in": "r²SCAN", "starting_structure": "a measured one from the Crystallography Open Database", "slab": {"atoms": 96, "thickness_A": 11.9, "surface_cell": {"a": 8.36, "b": 12.94, "gamma": 90.0}}}, "values": {"surface_energy_J_per_m2": 1.77, "work_function_eV": 2.47, "tensile_surface_stress_averaged_over_directions_N_per_m": 1.7, "outer_atoms_move_out_from_slab_middle_A": {"Nb": -0.14, "O": -0.3}}, "ground_state": {"method": "r²SCAN", "program": "dft", "energy_above_hull_meV_per_atom": 0, "magnetic_order": "none"}, "notes_on_the_results": {"notes": ["The cut breaks 18.5 Ba–O (2.86 to 2.96 Å), 11.1 Nb–Nb (2.89 to 2.96 Å) and 9.2 Nb–O (2.09 to 2.11 Å) bonds per nm², for the two new faces together.", "Another cut of this face gives 1.67 J/m², as the mean of its two sides.", "Another cut of this face gives 1.61 J/m², as the mean of its two sides."]}, "run_times": {"this_property": ["The learned potential PET-OMat, first guess at the structure, which DFT may not use (16 atoms): 11 s on 4 vCPUs (AMD EPYC).", "The learned potential PET-OMat, screening and relaxations of candidate slabs, 3 runs (at most 112 atoms): from 32 s (1 face) to 2.4 min (12 faces) on 16 vCPUs (Intel Xeon), summing to 4.0 min.", "r²SCAN relaxation in a fixed cell, 5 runs (cell with vacuum): from 62 s (16 atoms, 81 k-points, 5 steps) to 84 min (96 atoms, 15 k-points, 15 steps) on 16 vCPUs, summing to 2.0 h.", "r²SCAN single point (16 atoms, 169 k-points, cell with vacuum): 88 s on 4 vCPUs (Intel Xeon).", "r²SCAN single point, 8 runs: from 18 s (16 atoms, 1,014 k-points) to 8.0 min (96 atoms, 35 k-points, cell with vacuum) on 16 vCPUs, summing to 16 min.", "Together these used 37 vCPU-hours.", "These runs were for 5 cuts of its faces together."]}}